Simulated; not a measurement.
{"formula": "Na3AlSe3", "space_group": "P2_1/c", "property": "refractive index and optical absorption", "method": {"name": "r²SCAN+rVV10 by independent particles, moved to HSE06's gap, without excitons, local fields, phonons or spin–orbit coupling", "program": "dft", "known_error": "In our tests on 54 crystals with direct gaps over 1.2 eV, it missed the refractive index measured below the gap by 3% on average, while Abbe numbers were about a quarter too high, and absorption near the edge was often only half the measured."}, "notes": ["The onsets share the error of HSE06's gap. In our tests on 150 semiconductors to which it gave 1 to 4 eV, HSE06 missed the measured gap by 0.3 eV on average, and was up to about 1 eV too narrow in ionic ones.", "The remaining notes are on the crystal's structure and ground state.", "The gap in r²SCAN+rVV10 is typically 20 to 30% too narrow, by our tests."], "structure": {"cell": {"a": 7.42, "b": 7.12, "c": 14.982, "beta": 119.03}, "sites": [["Na", "4e", 0.0611, 0.0267, 0.2843], ["Na", "4e", 0.2735, 0.5068, 0.6108], ["Na", "4e", 0.3102, 0.0071, 0.5985], ["Al", "4e", 0.3357, 0.6392, 0.4185], ["Se", "4e", 0.0469, 0.7457, 0.9255], ["Se", "4e", 0.3442, 0.7364, 0.2711], ["Se", "4e", 0.3489, 0.2037, 0.9283]], "relaxed_in": "r²SCAN+rVV10", "starting_structure": "a measured one from the Crystallography Open Database"}, "values": {"refractive_index_at_long_wavelengths": 2.06, "electronic_permittivity": 4.23, "refractive_index_at_589_nm": 2.14, "refractive_index_at_589_nm_by_polarisation": {"along b": 2.13, "at 47° from a": 2.14, "at 18° from c": 2.15}, "birefringence_at_long_wavelengths": 0.023, "birefringence_at_589_nm": 0.028, "abbe_number": 17, "onset_of_direct_absorption_at_1_per_μm_eV": 3.78, "onset_above_band_gap_eV": 0.29, "onset_of_direct_absorption_at_10_per_μm_eV": 4.45, "direct_absorption_at_589_nm_per_μm": 0, "efficiency_of_an_ideal_solar_cell_0.5_μm_thick_by_direct_absorption_percent": 0.3}, "ground_state": {"method": "r²SCAN+rVV10", "program": "dft", "energy_above_hull_meV_per_atom": 0, "magnetic_order": "none"}, "notes_on_the_results": {"notes": ["Every transition is moved up by 0.37 eV, which makes the least direct gap 3.65 eV, as in HSE06. The band gap in HSE06 is 3.49 eV, and without phonons nothing is absorbed between the two.", "The transition across r²SCAN+rVV10's least direct gap, at Γ, is weak: its Kane energy 2|p|²/m is 0.03 eV, as a mean over polarisations. The first transition at that point whose mean Kane energy is 1 eV or more lies 0.10 eV higher.", "Some polarisation reaches 1 per μm at 3.76 eV, and at 3.86 eV all of them do, a spread of 0.10 eV. The first polarisation lies along b and the last at 54° from a, 90° apart.", "Up to 11 eV, the mean ε₂, smoothed by 0.1 eV, has peaks of 6.8 at 5.5 eV and 8.1 at 7.3 eV."]}, "run_times": {"this_property": ["HSE06 single point with band energies (28 atoms, 8 k-points, bands at 6 k-points): 36 s on 16 vCPUs (AMD EPYC).", "r²SCAN+rVV10 single point with independent-particle optics (28 atoms, 36 k-points, 18-point k-mesh for the optics, 282 bands, k·p interpolation between the k-points): 56 s on 16 vCPUs (AMD EPYC).", "r²SCAN+rVV10 single point with independent-particle optics (28 atoms, 36 k-points, 1 k-point for the optics, 56 empty bands): 30 s on 16 vCPUs (AMD EPYC).", "Together these used 33 vCPU-minutes."]}}